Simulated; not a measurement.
{"formula": "Sr3Al2As4", "space_group": "Pnnm", "property": "band gap", "method": {"name": "HSE06, without phonons or spin–orbit coupling, but for the values that name the coupling", "program": "dft", "known_error": "In our tests on 150 semiconductors to which it gave 1 to 4 eV, HSE06 missed the measured gap by 0.3 eV on average, and was up to about 1 eV too narrow in ionic ones."}, "values": {"band_gap_eV": 1.3, "gap_type": "direct", "valence_top_at": "Γ", "conduction_bottom_at": "Γ", "least_direct_gap_eV": 1.3, "band_gap_with_spin_orbit_eV": 1.27}, "structure": {"cell": {"a": 7.084, "b": 16.2, "c": 4.217}, "sites": [["Sr", "2a", 0, 0, 0], ["Sr", "4g", 0.2983, 0.2027, 0], ["Al", "4g", 0.1204, 0.4203, 0], ["As", "4g", 0.2253, 0.5659, 0], ["As", "4g", 0.2644, 0.8426, 0]], "relaxed_in": "r²SCAN+rVV10", "starting_structure": "a calculated one from the Alexandria database"}, "ground_state": {"method": "r²SCAN+rVV10", "program": "dft", "energy_above_hull_meV_per_atom": 23, "band_gap_eV": 1.0, "magnetic_order": "none"}, "notes_on_the_results": {"notes": ["The gap with spin–orbit coupling is HSE06's, less the 0.03 eV that the coupling takes from the gap in r²SCAN on this structure.", "The remaining notes are on the crystal's structure and ground state.", "The crystal lies 23 meV per atom above another structure of this formula, one from the Materials Project in space group C2/c."]}, "run_times": {"this_property": ["HSE06 single point with band energies (18 atoms, 30 k-points, bands at 5 k-points): 27 s on 32 vCPUs (AMD EPYC).", "r²SCAN single point, 2 runs (18 atoms): 11 s (24 k-points) and 23 s (84 k-points) on 4 vCPUs (AMD EPYC).", "r²SCAN single point with band energies (18 atoms, 24 k-points, bands at 44 k-points): 13 s on 16 vCPUs (AMD EPYC).", "r²SCAN single point with band energies (18 atoms, 24 k-points, bands at 4 k-points): 14 s on 4 vCPUs (AMD EPYC).", "r²SCAN+SOC single point with band energies (18 atoms, 24 k-points, with a search for the band edges over many further k-points): 22 s on 16 vCPUs (AMD EPYC).", "Together these used 27 vCPU-minutes.", "Of these, the runs added for a study of the band edges with spin–orbit coupling (methods run: r²SCAN, r²SCAN+SOC) used 13 vCPU-minutes.", "A calculation may also rest on runs that weren't added for it."]}}